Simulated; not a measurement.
{"fragment": "HCO", "formula": "CHO", "face": "ScSi(010)", "about": "Part of a network of reactions for the thermal atomic layer deposition of ScSi on itself. The slab was cut from the crystal at rev-vdW-DF2's lattice (a = 3.975, b = 9.870, c = 3.658 Å), and is 7.6 Å thick, with its lowest 50% of atoms held and Sc and Si outermost. In rev-vdW-DF2 it had the lowest surface energy of 26 endings of 9 low-index faces that aren't polar, each in its smallest cell, at chemical potentials midway between those of the film's equilibria with its two neighbouring solids. In rev-vdW-DF2's tests of this slab with Cl, CO and an adatom, a finer k-mesh than the energies' moved an energy of adsorption by up to 0.01 eV (0.6%), a wider cell (where the site was the same) by 0.007 eV (0.3%), and more held layers by 0.02 eV (1.1%), where the percentages are of those energies' mean size. Its low work function can bring the program's warning of density in the vacuum, but 7.5 Å more vacuum moved the energies of HN(CH₃)₂, CH₃ and Br by at most 0.001 eV (0.1% of their binding).", "method": "Plane-wave PAW DFT. rev-vdW-DF2 made the structures and vibrations, from starts that learned potentials proposed, and r²SCAN+rVV10, optB88-vdW and RPBE are single points on those structures. optB88-vdW is close kin to rev-vdW-DF2, so their agreement shows little, and RPBE has no dispersion, so it binds large fragments too weakly. A star marks what is adsorbed. Each fragment is alone in its cell on a clean face, where a film that grows is crowded and rough. Energies are electronic, with no zero-point energy unless they say so. The slab is Sc32Si32, with its lowest 32 atoms held, in a cell of 1.16 nm² by 22.5 Å, with a dipole correction. Its k-mesh is 2×2 shifted for structures and 3×3 for energies, which are extrapolated from a Gaussian smearing of 0.2 eV. Each energy had a search for lower electronic states. rev-vdW-DF2's also tested for a magnet, and the other methods have spin only where it found one. Free molecules and solids were relaxed in rev-vdW-DF2 too, in cells and meshes of their own, and each method has one cutoff for them and the slab. Atoms count as bonded within 1.22 times the sum of their covalent radii plus 0.1 Å, and hollows of different stacking aren't told apart. Wavenumbers are with the slab held still, so by the reduced mass the stretch of a bond to one of its atoms is too low, by up to about half where that atom is much the lighter.", "search": "The learned potential PET-MAD relaxed 40 starts, which were made by docking it at random sites. It then tried 16 changes to the lowest. Another learned potential relaxed 96 more starts. DFT relaxed 3 of the proposed structures.", "known_errors": ["Against 9 binding energies of H, O and small molecules on Ru, Rh and Ir, derived from measurements, the mean absolute error was 0.33 eV (29% of the mean size) in rev-vdW-DF2, 0.49 (43%) in r²SCAN+rVV10, 0.33 (29%) in optB88-vdW and 0.29 (25%) in RPBE. In rev-vdW-DF2, all of them were too strong. RPBE's error is mostly that of NH₃ and two alkanes, which it binds too weakly or not at all. In rev-vdW-DF2, 7 differences between them of over 0.2 eV (0.61 on average) were 25% off, and 100% had the right sign. So rev-vdW-DF2 missed our pass mark (0.2 eV and 25%, with differences under 50% off and 85% right in sign). Trends between faces are barely tested. No measured case had a halogen, a precursor or a large ligand, or was on Mo or a compound.", "A random 75 early fragments were searched again, about three times as hard and from another seed. In rev-vdW-DF2 that found a state over 0.1 eV lower (3% of a mean formation energy) in 6 of them, by at most 0.8 eV. The larger ones among them had had about 50 to 65 starts on PET-MAD, where later ones have 112."], "formation_energy_eV": {"reaction": "CH4(g) + H2O(g) → HCO* + 2.5 H2(g)", "rev-vdW-DF2": 0.66, "r²SCAN+rVV10": 0.82, "optB88-vdW": 0.53, "RPBE": 1.37, "range": "0.84 eV, 99% of their mean size (0.29 eV without RPBE)", "signs": "agree"}, "in_rev-vdW-DF2": {"bonded": "C to 2 Sc and 1 Si; O to 2 Sc", "bonds_to_the_slab_Å": {"C1–Si(s)": [1.86], "C1–Sc(s)": [2.51, 2.51], "O3–Sc(s)": [2.14, 2.14]}, "own_bonds_Å": {"C1–H2": 1.11, "C1–O3": 1.42}, "bader_charge_e": -1.88, "bader_charges_e": {"C1": -0.72, "H2": -0.03, "O3": -1.13}, "work_function_eV": {"clean": 2.93, "with_it": 3.11}, "d_band_centre_of_the_bonded_atoms_when_clean_eV": 1.38, "largest_move_of_a_slab_atom_Å": 0.39, "wavenumbers_cm-1": "194 210 318 378 525 576 921 1159 2840", "poses_and_their_eV_above_it_on_the_structures_mesh": [["C to 2 Sc and 1 Si; O to 2 Sc", 0.0], ["C to 4 Sc and 1 Si; O to 2 Sc", 0.35], ["C to 2 Sc; H to 1 Sc; O to 1 Sc", 0.39]], "structure_Å": "C1 0.00 0.00 1.04; H2 -0.55 0.51 1.85; O3 0.99 -0.91 1.49; Si(s) -0.20 0.18 -0.80; Sc(s) 0.14 -2.35 0.15; Sc(s) 2.35 0.05 0.15"}, "run_times": ["a search for a fragment's poses with the learned potential PET-MAD (67 atoms): 133 s on 16 vCPUs (AMD EPYC).", "relaxations with a learned potential, and not DFT (67 atoms): 11 s on one shared H100.", "rev-vdW-DF2 relaxation of a slab, 4 runs (64 to 67 atoms): 51 to 146 s each on 16 vCPUs (AMD EPYC, Intel Xeon).", "rev-vdW-DF2 single point on a slab, with a search for lower electronic states, 3 runs (64 to 67 atoms): 38 to 515 s each on 16 vCPUs (AMD EPYC, Intel Xeon).", "r²SCAN+rVV10 single point on a slab, with a search for lower electronic states, 2 runs (64 to 67 atoms): 82 to 267 s each on 16 vCPUs (AMD EPYC, Intel Xeon).", "optB88-vdW single point on a slab, with a search for lower electronic states, 2 runs (64 to 67 atoms): 47 to 50 s each on 16 vCPUs (AMD EPYC).", "RPBE single point on a slab, with a search for lower electronic states, 2 runs (64 to 67 atoms): 31 to 60 s each on 16 vCPUs (AMD EPYC, Intel Xeon).", "rev-vdW-DF2 force constants of an adsorbate by finite differences in the DFT code (67 atoms): 263 s on 16 vCPUs (Intel Xeon)."]}